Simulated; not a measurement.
{"formula": "LaMgSi", "space_group": "Pnma", "property": "optical response and colour of a metal", "method": {"name": "r²SCAN", "program": "dft", "known_error": "In our tests on 21 metals, its reflectance near 633 nm missed the measured one by 4 percentage points in the median, but by 19 to 28 in copper, TiN and AuAl₂, and in an earlier test by 38 in VN."}, "notes": ["The spectrum is that of independent particles, without local fields or spin–orbit coupling. The free electrons' damping isn't calculated, but taken as 0.1 eV. The transitions between bands are smeared by 0.1 eV, and their lifetimes, which would smooth peaks and dips, are left out.", "A reflectance is a flat surface's at normal incidence, and the colour is that of its mirror reflection in daylight. They and ε are means over polarisations. The film is free-standing and has that mean ε, and the sunlight is AM1.5G. The sphere is far smaller than the wavelength, and a value for a range is a mean over photon energy.", "r²SCAN misplaces the f levels of La, so the transitions from or to them are unreliable.", "The lowest plasmon is taken as the first energy at which ε₁ rises through zero with an ε₂ under 2, or under 5 if that zero is sharp. The strongest peak of energy loss can lie far higher. Over 8 eV ε₁ often grazes zero, so the plasmon can be many eV wide, and another zero could have counted. Its energy hasn't been tested against measurement."], "caution": "The crystal's structure or ground state is in some doubt; see the notes after the results.", "values": {"unscreened_plasma_energy_of_free_electrons_eV": 2.35, "least_unscreened_plasma_energy_over_polarisations_eV": 2.1, "polarisation_of_plasmon_and_onset": "along b", "lowest_plasmon_eV": 13.0, "interband_onset_eV": null, "reflectance_percent": {"450 nm": 51, "550 nm": 48, "633 nm": 51, "650 nm": 51}, "permittivity_at_633_nm": {"ε1": 4.8, "ε2": 20}, "interband_ε2": {"0.5 eV": 37, "0.75 eV": 19, "1 eV": 15, "1.25 eV": 19, "1.5 eV": 21, "2 eV": 20, "3 eV": 16, "5 eV": 6.9}, "colour_CIELAB": {"L*": 75, "a*": 3, "b*": -2, "C*": 4}, "sunlight_absorbed_by_an_opaque_piece_percent": 50, "daylight_through_a_10_nm_film_percent": 25, "width_of_hyperbolic_range_eV": 0.0, "absorption_of_a_small_sphere_in_water_um2_per_um3": {"400 to 700 nm": 13, "700 to 1350 nm": 4.6}, "mean_interband_ε2_from_800_to_2500_nm": 21}, "structure": {"cell": {"a": 7.518, "b": 4.393, "c": 8.877}, "sites": [["La", "4c", 0.0207, 0.25, 0.1745], ["Mg", "4c", 0.141, 0.25, 0.5573], ["Si", "4c", 0.2757, 0.25, 0.8855]], "relaxed_in": "r²SCAN", "starting_structure": "a calculated one from the Alexandria database"}, "ground_state": {"method": "r²SCAN", "program": "dft", "energy_above_hull_meV_per_atom": 34, "magnetic_order": "none"}, "notes_on_the_results": {"notes": ["The free electrons' plasma energy is 2.35 eV (2.1 along a, 2.6 along b and 2.4 along c). The plasmon is given for light polarised along b, where the crystal conducts best. That polarisation's ε₁ first rises through zero at 0.85 eV, but with an ε₂ of 16 that is too damped to count as a plasmon. The lowest zero that is sharp, or has little loss, is the plasmon at 13.00 eV.", "Up to 8 eV, the mean ε₂ of the transitions between bands has a local peak of 22 at 1.7 eV. For light polarised along b, the ε₂ of the transitions between bands is already over 1 at 0.3 eV, the lowest energy that is looked at, so no onset is given. A clear window, in which it stays under 1 just above the plasmon, is looked for only where the plasmon lies under 5 eV.", "At 633 nm, depending on the polarisation, it reflects 50% along a, 46% along b and 56% along c, a contrast of 10 points.", "The absorption of a small sphere of it in water has no strong, clear peak between 0.5 and 5 eV, but rises to 72 μm² per μm³ by 5 eV. The sphere's plasmon needs ε₁ near −3.5 and a small ε₂.", "From 2.57 eV to 3.13 eV, ε₁ is negative for one polarisation and positive for another, and that is the widest of several such stretches. But to count as hyperbolic it has to be larger in size than ε₂ in both, and no such range is 0.05 eV wide. Within that stretch it comes nearest at 2.81 eV, where ε is 2.6 + 20i along a, 3.0 + 19i along b and −2.7 + 17i along c.", "The remaining notes are on the crystal's structure and ground state.", "Another structure of this formula, one from Alexandria in space group I4/mmm, lies 10 meV per atom below the crystal."]}, "run_times": {"this_property": ["r²SCAN single point with independent-particle optics (12 atoms, 216 k-points, 108-point k-mesh for the optics, 182 bands, k·p interpolation between the k-points): 97 s on 4 vCPUs (AMD EPYC)."]}}